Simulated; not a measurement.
{"series": "H₂ molecules in amorphous In–Ga oxide (In:Ga = 1:2)", "what_changes": "the site", "about": "These values are gathered from the members' own records, and the series may have further members that aren't given here. A pair of members is compared in the methods that have both. The methods disagree on it if two put it in opposite orders, each by more than any stated margin, and it's otherwise too close to tell if one is within that margin. Signs are counted likewise. A percentage is null where the mean size is within the margin. Agreement between methods doesn't show that they're right.", "quantities": [{"quantity": "the formation energy at charge 0, where H₂ stays whole, in eV", "methods_and_checks": ["Plane-wave PAW DFT, in periodic amorphous cells of about 72 metal atoms that a learned potential quenched and r²SCAN relaxed. r²SCAN found the structures, and the hybrids are single points there. DD-PBE0 has 1/ε∞ of exact exchange, and HISS is a double range-separated hybrid. \"HSE06, relaxed\" is no single point, but has each structure converged again in HSE06. At each charge DFT relaxed starting structures about the site, and for a full shell that stayed there a learned potential proposed more. The lowest form at the site was taken, which needn't be the lowest in the cell. Where hops were searched, it then settled, step by step, into any lower minimum that it reaches with its electrons kept, either over less than 0.2 eV or, if that minimum is no hop away, by a way no higher than its lowest hop. Values are for the settled form unless they say otherwise. Only intact H₂ was searched, and a split pair may lie lower. Its turning is treated as a harmonic vibration, which is crude in a wide void. A formation energy has the Fermi level at the conduction edge, counts O from ½O₂ and H from ½H₂ at rest, and has Kumagai and Oba's correction for a charge's images. A level (q/q′) is the Fermi level at which those charges tie. Levels are counted from the same method's conduction edge in the perfect cell, with its atoms at rest, so a negative one is in the gap and a positive one in the band. A site that has no such form, as one that traps nothing, has no value. From each method's conduction edge, 29 levels lay on average 0.57 eV higher in r²SCAN than in the RPA with G₀W₀'s edge, and 0.40 higher in HSE06 (19 and 14% of G₀W₀'s gap). DD-PBE0's and HISS's differed from the RPA's by 2 and 5% of it (root mean squares), though their gaps are 17% wider. In a larger sample r²SCAN's offset from the RPA was about 60% greater in Ga₂O₃ than in In-rich films, and HSE06's 35% (from seven and eight levels), so both probably understate a fall in levels with Ga. Shallow forms may ionise in a larger cell, and are commonest in films with little Ga. We found no measured energy of H₂ in such a film, so that is unchecked. In crystalline ZnO, r²SCAN's harmonic H–H stretch was 1.4% under the one that measured lines imply."], "members": [{"member": "cell 1, site 105", "note": "Its defect led to a lower form of the cell.", "r²SCAN": 0.05, "HSE06": 0.16, "DD-PBE0": 0.15, "HISS": 0.1, "HSE06, relaxed": 0.16}, {"member": "cell 2, site 134", "r²SCAN": 0.14, "HSE06": 0.24, "DD-PBE0": 0.22, "HISS": 0.17, "HSE06, relaxed": 0.24}, {"member": "cell 3, site 79", "r²SCAN": 0.4, "HSE06": 0.5, "DD-PBE0": 0.48, "HISS": 0.4, "HSE06, relaxed": 0.5}, {"member": "cell 4, site 116", "r²SCAN": 0.22, "HSE06": 0.34, "DD-PBE0": 0.32, "HISS": 0.28, "HSE06, relaxed": 0.34}, {"member": "cell 5, site 112", "r²SCAN": 0.24, "HSE06": 0.36, "DD-PBE0": 0.34, "HISS": 0.29, "HSE06, relaxed": 0.36}, {"member": "cell 6, site 82", "r²SCAN": 0.37, "HSE06": 0.49, "DD-PBE0": 0.47, "HISS": 0.44, "HSE06, relaxed": 0.49}, {"member": "cell 7, site 155", "r²SCAN": 0.23, "HSE06": 0.33, "DD-PBE0": 0.3, "HISS": 0.21, "HSE06, relaxed": 0.33}, {"member": "cell 8, site 87", "r²SCAN": 0.25, "HSE06": 0.36, "DD-PBE0": 0.34, "HISS": 0.29, "HSE06, relaxed": 0.36}], "agreement": {"margin": 0.05, "all methods": {"on_each_member's_sign": {"agree": 7, "disagree": 0, "too_close_to_tell": 1}, "on_each_pair's_order": {"agree": 20, "disagree": 0, "too_close_to_tell": 8}}, "HSE06 against r²SCAN": {"on_each_member's_sign": {"agree": 7, "disagree": 0, "too_close_to_tell": 1}, "on_each_pair's_order": {"agree": 21, "disagree": 0, "too_close_to_tell": 7}, "mean_difference": 0.11, "mean_absolute_difference_as_percent_of_the_mean_size": 46.3, "mean_absolute_difference_in_changes_between_members_as_percent_of_their_mean_size": 8.1}, "DD-PBE0 against r²SCAN": {"on_each_member's_sign": {"agree": 7, "disagree": 0, "too_close_to_tell": 1}, "on_each_pair's_order": {"agree": 21, "disagree": 0, "too_close_to_tell": 7}, "mean_difference": 0.09, "mean_absolute_difference_as_percent_of_the_mean_size": 37.9, "mean_absolute_difference_in_changes_between_members_as_percent_of_their_mean_size": 10.3}, "HISS against r²SCAN": {"on_each_member's_sign": {"agree": 7, "disagree": 0, "too_close_to_tell": 1}, "on_each_pair's_order": {"agree": 20, "disagree": 0, "too_close_to_tell": 8}, "mean_difference": 0.035, "mean_absolute_difference_as_percent_of_the_mean_size": 16.8, "mean_absolute_difference_in_changes_between_members_as_percent_of_their_mean_size": 27.0}, "HSE06, relaxed against r²SCAN": {"on_each_member's_sign": {"agree": 7, "disagree": 0, "too_close_to_tell": 1}, "on_each_pair's_order": {"agree": 21, "disagree": 0, "too_close_to_tell": 7}, "mean_difference": 0.11, "mean_absolute_difference_as_percent_of_the_mean_size": 46.3, "mean_absolute_difference_in_changes_between_members_as_percent_of_their_mean_size": 8.1}}}, {"quantity": "the barrier of the lowest hop found at charge 0 (from H₂ to one H on metal and a hydroxyl), in eV", "methods_and_checks": ["Plane-wave PAW DFT, in periodic amorphous cells of about 72 metal atoms that a learned potential quenched and r²SCAN relaxed. r²SCAN found the structures, and the hybrids are single points there. DD-PBE0 has 1/ε∞ of exact exchange, and HISS is a double range-separated hybrid. \"HSE06, relaxed\" is no single point, but has each structure converged again in HSE06. At each charge DFT relaxed starting structures about the site, and for a full shell that stayed there a learned potential proposed more. The lowest form at the site was taken, which needn't be the lowest in the cell. Where hops were searched, it then settled, step by step, into any lower minimum that it reaches with its electrons kept, either over less than 0.2 eV or, if that minimum is no hop away, by a way no higher than its lowest hop. Values are for the settled form unless they say otherwise. Only intact H₂ was searched, and a split pair may lie lower. Its turning is treated as a harmonic vibration, which is crude in a wide void. A hop moves an O or H by over 1.5 Å to another site, or changes what an H is bonded to. It keeps any trapped electrons at every minimum and saddle on its way, and in r²SCAN has a barrier back of at least 0.15 eV. Its barrier is r²SCAN's highest saddle over the start, with no zero-point energy or correction for images. Where it has several, those within 0.1 eV of that one were tested too, and some lower ones, as where its prefactor is large. Its rate adds the waiting time over any of them that lengthens the wait by a quarter or more in some method. An untested one may still be the slowest. A rate is along that one way, and counts no time in any minimum but the start. A hop's end may fall further. A single hop may be undone, so these aren't the activation energies of diffusion. A hop is a site's lowest of its sort in r²SCAN, even where the defect would sooner ionise. A site has no value where none of that sort was converged, and may have none where its search suggests a lower one, so those that have one needn't be typical. Nor has it one in a method in which the hop is shallow, with a filled level at its start or a counted saddle over the conduction edge or within 0.3 eV of it. Against the RPA at the same structures, 36 barriers of defects with H were on average 12% lower in r²SCAN, and 7 to 8% in HSE06 and DD-PBE0, while HISS's scattered by 12%. For 24 of bare vacancies, the root mean square difference was 5% in HSE06 and DD-PBE0, 10% in r²SCAN and 14% in HISS. Converged again in cells eight times as large, in r²SCAN at the lower cutoff, 61 barriers moved by 0.10 eV (root mean square; 12% of their mean), and most where the defect rearranges the film widely. Nine more had saddles whose filled level lay over r²SCAN's conduction edge or within 0.3 eV of it, and at least four of those ionised. Even with their electrons kept at the defect, the nine fell by 25% on average (17% in HSE06 at those structures), and two by over 75%. We found no measured barrier or rate that is known to be this defect's, so these values are unchecked. Models of films' anneals and transistors' drift that were built on like calculations have missed their tests against measurements."], "members": [{"member": "cell 1, site 105", "note": "Its defect led to a lower form of the cell.", "r²SCAN": 0.42, "HSE06": 0.49, "DD-PBE0": 0.51, "HISS": 0.59, "HSE06, relaxed": 0.49}, {"member": "cell 2, site 134", "r²SCAN": 0.77, "HSE06": 0.81, "DD-PBE0": 0.84, "HISS": 0.94, "HSE06, relaxed": 0.81}, {"member": "cell 3, site 79", "r²SCAN": 0.97, "HSE06": 0.98, "DD-PBE0": 0.99, "HISS": 1.05, "HSE06, relaxed": 0.99}, {"member": "cell 4, site 116", "r²SCAN": 0.92, "HSE06": 0.98, "DD-PBE0": 1.01, "HISS": 1.12, "HSE06, relaxed": 0.97}, {"member": "cell 5, site 112", "r²SCAN": 0.51, "HSE06": 0.58, "DD-PBE0": 0.62, "HISS": 0.77, "HSE06, relaxed": 0.59}, {"member": "cell 6, site 82", "r²SCAN": 0.69, "HSE06": 0.64, "DD-PBE0": 0.64, "HISS": 0.64, "HSE06, relaxed": 0.65}, {"member": "cell 7, site 155", "r²SCAN": 0.53, "HSE06": 0.52, "DD-PBE0": 0.54, "HISS": 0.64, "HSE06, relaxed": 0.51}, {"member": "cell 8, site 87", "r²SCAN": 0.69, "HSE06": 0.71, "DD-PBE0": 0.73, "HISS": 0.82, "HSE06, relaxed": 0.71}], "agreement": {"margin": 0.05, "all methods": {"on_each_member's_sign": {"agree": 8, "disagree": 0}, "on_each_pair's_order": {"agree": 20, "disagree": 1, "too_close_to_tell": 7}}, "HSE06 against r²SCAN": {"on_each_member's_sign": {"agree": 8, "disagree": 0}, "on_each_pair's_order": {"agree": 24, "disagree": 0, "too_close_to_tell": 4}, "mean_difference": 0.0263, "mean_absolute_difference_as_percent_of_the_mean_size": 6.0, "mean_absolute_difference_in_changes_between_members_as_percent_of_their_mean_size": 21.3}, "DD-PBE0 against r²SCAN": {"on_each_member's_sign": {"agree": 8, "disagree": 0}, "on_each_pair's_order": {"agree": 23, "disagree": 0, "too_close_to_tell": 5}, "mean_difference": 0.0475, "mean_absolute_difference_as_percent_of_the_mean_size": 8.7, "mean_absolute_difference_in_changes_between_members_as_percent_of_their_mean_size": 26.6}, "HISS against r²SCAN": {"on_each_member's_sign": {"agree": 8, "disagree": 0}, "on_each_pair's_order": {"agree": 20, "disagree": 1, "too_close_to_tell": 7}, "mean_difference": 0.134, "mean_absolute_difference_as_percent_of_the_mean_size": 21.3, "mean_absolute_difference_in_changes_between_members_as_percent_of_their_mean_size": 45.2}, "HSE06, relaxed against r²SCAN": {"on_each_member's_sign": {"agree": 8, "disagree": 0}, "on_each_pair's_order": {"agree": 24, "disagree": 0, "too_close_to_tell": 4}, "mean_difference": 0.0275, "mean_absolute_difference_as_percent_of_the_mean_size": 6.2, "mean_absolute_difference_in_changes_between_members_as_percent_of_their_mean_size": 21.1}}}, {"quantity": "the barrier of the lowest hop found at charge 0 (H₂ moves to another place), in eV", "methods_and_checks": ["Plane-wave PAW DFT, in periodic amorphous cells of about 72 metal atoms that a learned potential quenched and r²SCAN relaxed. r²SCAN found the structures, and the hybrids are single points there. DD-PBE0 has 1/ε∞ of exact exchange, and HISS is a double range-separated hybrid. \"HSE06, relaxed\" is no single point, but has each structure converged again in HSE06. At each charge DFT relaxed starting structures about the site, and for a full shell that stayed there a learned potential proposed more. The lowest form at the site was taken, which needn't be the lowest in the cell. Where hops were searched, it then settled, step by step, into any lower minimum that it reaches with its electrons kept, either over less than 0.2 eV or, if that minimum is no hop away, by a way no higher than its lowest hop. Values are for the settled form unless they say otherwise. Only intact H₂ was searched, and a split pair may lie lower. Its turning is treated as a harmonic vibration, which is crude in a wide void. A hop moves an O or H by over 1.5 Å to another site, or changes what an H is bonded to. It keeps any trapped electrons at every minimum and saddle on its way, and in r²SCAN has a barrier back of at least 0.15 eV. Its barrier is r²SCAN's highest saddle over the start, with no zero-point energy or correction for images. Where it has several, those within 0.1 eV of that one were tested too, and some lower ones, as where its prefactor is large. Its rate adds the waiting time over any of them that lengthens the wait by a quarter or more in some method. An untested one may still be the slowest. A rate is along that one way, and counts no time in any minimum but the start. A hop's end may fall further. A single hop may be undone, so these aren't the activation energies of diffusion. A hop is a site's lowest of its sort in r²SCAN, even where the defect would sooner ionise. A site has no value where none of that sort was converged, and may have none where its search suggests a lower one, so those that have one needn't be typical. Nor has it one in a method in which the hop is shallow, with a filled level at its start or a counted saddle over the conduction edge or within 0.3 eV of it. Against the RPA at the same structures, 36 barriers of defects with H were on average 12% lower in r²SCAN, and 7 to 8% in HSE06 and DD-PBE0, while HISS's scattered by 12%. For 24 of bare vacancies, the root mean square difference was 5% in HSE06 and DD-PBE0, 10% in r²SCAN and 14% in HISS. Converged again in cells eight times as large, in r²SCAN at the lower cutoff, 61 barriers moved by 0.10 eV (root mean square; 12% of their mean), and most where the defect rearranges the film widely. Nine more had saddles whose filled level lay over r²SCAN's conduction edge or within 0.3 eV of it, and at least four of those ionised. Even with their electrons kept at the defect, the nine fell by 25% on average (17% in HSE06 at those structures), and two by over 75%. We found no measured barrier or rate that is known to be this defect's, so these values are unchecked. Models of films' anneals and transistors' drift that were built on like calculations have missed their tests against measurements."], "members": [{"member": "cell 1, site 105", "note": "Its defect led to a lower form of the cell.", "r²SCAN": 0.97, "HSE06": 0.93, "DD-PBE0": 0.91, "HISS": 0.89, "HSE06, relaxed": 0.93}, {"member": "cell 2, site 134", "r²SCAN": 0.3, "HSE06": 0.29, "DD-PBE0": 0.28, "HISS": 0.28, "HSE06, relaxed": 0.29}, {"member": "cell 4, site 116", "r²SCAN": 1.1, "HSE06": 1.03, "DD-PBE0": 1.02, "HISS": 1.01, "HSE06, relaxed": 1.03}, {"member": "cell 5, site 112", "r²SCAN": 1.26, "HSE06": 1.3, "DD-PBE0": 1.29, "HISS": 1.3, "HSE06, relaxed": 1.3}, {"member": "cell 6, site 82", "r²SCAN": 1.73, "HSE06": 1.67, "DD-PBE0": 1.68, "HISS": 1.75, "HSE06, relaxed": 1.67}, {"member": "cell 7, site 155", "r²SCAN": 0.64, "HSE06": 0.65, "DD-PBE0": 0.66, "HISS": 0.69, "HSE06, relaxed": 0.65}, {"member": "cell 8, site 87", "r²SCAN": 0.53, "HSE06": 0.49, "DD-PBE0": 0.49, "HISS": 0.48, "HSE06, relaxed": 0.48}], "agreement": {"margin": 0.05, "all methods": {"on_each_member's_sign": {"agree": 7, "disagree": 0}, "on_each_pair's_order": {"agree": 21, "disagree": 0}}, "HSE06 against r²SCAN": {"on_each_member's_sign": {"agree": 7, "disagree": 0}, "on_each_pair's_order": {"agree": 21, "disagree": 0}, "mean_difference": -0.0243, "mean_absolute_difference_as_percent_of_the_mean_size": 4.1, "mean_absolute_difference_in_changes_between_members_as_percent_of_their_mean_size": 8.1}, "DD-PBE0 against r²SCAN": {"on_each_member's_sign": {"agree": 7, "disagree": 0}, "on_each_pair's_order": {"agree": 21, "disagree": 0}, "mean_difference": -0.0286, "mean_absolute_difference_as_percent_of_the_mean_size": 4.6, "mean_absolute_difference_in_changes_between_members_as_percent_of_their_mean_size": 8.4}, "HISS against r²SCAN": {"on_each_member's_sign": {"agree": 7, "disagree": 0}, "on_each_pair's_order": {"agree": 21, "disagree": 0}, "mean_difference": -0.0186, "mean_absolute_difference_as_percent_of_the_mean_size": 5.4, "mean_absolute_difference_in_changes_between_members_as_percent_of_their_mean_size": 11.8}, "HSE06, relaxed against r²SCAN": {"on_each_member's_sign": {"agree": 7, "disagree": 0}, "on_each_pair's_order": {"agree": 21, "disagree": 0}, "mean_difference": -0.0257, "mean_absolute_difference_as_percent_of_the_mean_size": 4.3, "mean_absolute_difference_in_changes_between_members_as_percent_of_their_mean_size": 8.2}}}]}